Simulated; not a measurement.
{"formula": "Bi2Se2S", "space_group": "Immm", "property": "effective masses", "method": {"name": "r²SCAN+rVV10 without spin–orbit coupling or phonons, as the bare bands' conductivity masses, averaged over each edge's carriers at 300 K", "program": "The DFT code and BoltzTraP2 26.3.1", "known_error": "In our tests on two lead chalcogenides, of whose gaps spin–orbit coupling takes much, masses without it were about four times the measured ones or more."}, "notes": ["A carrier's mass is the harmonic mean over directions.", "The distance to the next band is the least at one k-point, among the states within 0.1 eV of the edge.", "Coordinates of k are in the reciprocal axes of the conventional cell.", "The remaining notes are on the crystal's structure and ground state.", "Without spin–orbit coupling, the gap in r²SCAN+rVV10 of a compound of Pb, Bi or Po can be far wider than the real one, as it is in PbTe and Bi₂Te₃.", "With spin–orbit coupling a gap in r²SCAN+rVV10 is usually too narrow, so it needn't be nearer the real one than the gap without."], "caution": "Some of these results are doubtful; see the notes after them.", "structure": {"cell": {"a": 4.053, "b": 5.861, "c": 12.232}, "sites": [["Bi", "4i", 0, 0, 0.1607], ["Se", "4j", 0.5, 0, 0.3312], ["S", "2b", 0, 0.5, 0.5]], "relaxed_in": "r²SCAN+rVV10", "starting_structure": "a calculated one from the Open Quantum Materials Database"}, "values": {"electron_mass_mₑ": 0.11, "electron_masses_by_direction_mₑ": {"along b": 0.039, "along a": 0.45, "along c": 1.6}, "electron_density_of_states_mass_mₑ": 0.47, "effective_density_of_conduction_states_at_300_K_per_cm3": 8.2e+18, "conduction_bottom_at": "zone-boundary point k = (0.5, 0.5, 0)", "distance_to_the_next_conduction_band_eV": 0.29, "hole_mass_mₑ": 0.2, "hole_masses_by_direction_mₑ": {"along b": 0.083, "along c": 0.55, "along a": 0.99}, "hole_density_of_states_mass_mₑ": 0.76, "effective_density_of_valence_states_at_300_K_per_cm3": 1.7e+19, "valence_top_at": "near k = (0.02, 0.58, 0.02)", "distance_to_the_next_valence_band_eV": 0.7}, "ground_state": {"method": "r²SCAN+rVV10", "program": "dft", "energy_above_hull_meV_per_atom": 77, "magnetic_order": "none"}, "notes_on_the_results": {"notes": ["Spin–orbit coupling, which is left out, takes much of HSE06's gap, so the real masses may be far from these, and even several times lighter.", "Spin–orbit coupling may invert these bands, which would make these masses false.", "The remaining notes are on the crystal's structure and ground state.", "The crystal's relaxation began in space group Pnnm with 10 atoms in the primitive cell, and ended within 0.03 Å of the higher symmetry of space group Immm.", "The crystal lies 77 meV per atom above another structure of this formula, one built by analogy with a form of Bi₂Te₂S, in space group R-3m."]}, "run_times": {"this_property": ["r²SCAN+rVV10 single point with band energies, 3 runs (5 atoms, 144 k-points): from 6 s (bands at 1 k-point) to 12 s (bands at 66 k-points) on 4 vCPUs (AMD EPYC), summing to 29 s.", "r²SCAN+rVV10 single point with band energies, 4 runs (5 atoms, 144 k-points): from 7 s to 10 s (both of those: bands at 320 k-points) on 16 vCPUs (AMD EPYC), summing to 35 s.", "BoltzTraP2, band interpolation and Boltzmann transport (5 atoms, 4 bands, 678 irreducible k-points): 34 s on 4 vCPUs (AMD EPYC).", "Together these used 14 vCPU-minutes."]}}